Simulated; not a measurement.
{"formula": "LiF", "space_group": "Fm-3m", "property": "the optical frequencies, with the atoms that move in each", "method": {"name": "lattice dynamics at Γ, starting from the crystal as relaxed in r²SCANh", "program": "our DFT code", "run_in": "r²SCANh", "as_run": ["Our DFT code calculated the vibrations at Γ by perturbation theory in r²SCANh, for the relaxed crystal."], "in_general": "The harmonic frequencies at the zone centre of the primitive cell are calculated in the ground state's own method and magnetic order, for a metal or an insulator. They leave out the longitudinal shift, anharmonicity and the rest of the zone, so they can't show that a crystal is stable. Against 15 or more crystals' measurements, r²SCAN's and HSE06's highest frequency was typically 2 or 3% off, more if soft. Our DFT code gives the force constants, or VASP the forces on displaced atoms, from which our own scripts take them. The scripts impose the crystal's symmetry and the acoustic sum rule, and find the modes."}, "notes": ["Our DFT code calculated the vibrations at Γ by perturbation theory in r²SCANh, for the relaxed crystal."], "structure": {"cell": {"a": 3.977}, "sites": [["Li", "4a", 0, 0, 0], ["F", "4b", 0.5, 0.5, 0.5]], "relaxed_in": "r²SCANh", "starting_structure": "a measured one from the Crystallography Open Database"}, "values": {"lowest_optical_vibration_at_Γ_in_cm⁻¹": 322, "highest_vibration_at_Γ_without_the_longitudinal_shift_in_cm⁻¹": 322}, "notes_on_the_results": {"notes": ["Optical vibrations at Γ in cm⁻¹: 322 (×3). Its kinetic energy is 73% Li and 27% F. In a polar crystal these are the transverse frequencies.", "Each element's frequency in cm⁻¹, if one of its atoms moved in every primitive cell, all in step, with the other atoms held, as a root mean square over sites and directions: Li 276 and F 167. That leaves out the forces between an atom and its own copies, the nearest 2.8 Å away, so an atom that moved alone could be far faster. The root mean square of all the frequencies at Γ, with the three acoustic ones as zero, is 228 cm⁻¹."]}, "run_times": {"this_calculation": ["Our DFT code, r²SCANh DFPT Γ-point phonons with their ground state (2 atoms, 8×8×8 k-mesh): 45 s on 16 vCPUs (Intel Xeon)."]}}